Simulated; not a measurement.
{"formula": "LiAgBr3", "space_group": "Cc", "property": "optical response and colour of a metal", "method": {"name": "r²SCAN+rVV10", "program": "dft", "known_error": "In our tests on 21 metals, its reflectance near 633 nm missed the measured one by 4 percentage points in the median, but by 19 to 28 in copper, TiN and AuAl₂, and in an earlier test by 38 in VN."}, "notes": ["The spectrum is that of independent particles, without local fields or spin–orbit coupling. The free electrons' damping isn't calculated, but taken as 0.1 eV. The transitions between bands are smeared by 0.1 eV, and their lifetimes, which would smooth peaks and dips, are left out.", "A reflectance is a flat surface's at normal incidence, and the colour is that of its mirror reflection in daylight. They and ε are means over polarisations. The film is free-standing and has that mean ε, and the sunlight is AM1.5G. The sphere is far smaller than the wavelength, and a value for a range is a mean over photon energy. The dip is the lowest clear local minimum from 390 to 750 nm, and its place is only rough.", "r²SCAN+rVV10 puts the filled d bands of Ag too high, so any transitions from them begin too low, in a true metal by some tenths of an eV.", "The lowest plasmon is taken as the first energy at which ε₁ rises through zero with an ε₂ under 2, or under 5 if that zero is sharp. The strongest peak of energy loss can lie far higher. Over 8 eV ε₁ often grazes zero, so the plasmon can be many eV wide, and another zero could have counted. Its energy hasn't been tested against measurement."], "caution": "The crystal's structure or ground state is in some doubt; see the notes after the results.", "structure": {"cell": {"a": 11.355, "b": 6.969, "c": 7.209, "beta": 120.19}, "sites": [["Li", "4a", 0, 0.2405, 0], ["Ag", "4a", 0.1831, 0.25, 0.5569], ["Br", "4a", 0.0957, 0.4238, 0.7816], ["Br", "4a", 0.2534, 0.0993, 0.2959], ["Br", "4a", 0.4344, 0.3936, 0.7959]], "relaxed_in": "r²SCAN+rVV10", "starting_structure": "a calculated one from the Alexandria database"}, "values": {"unscreened_plasma_energy_of_free_electrons_eV": 1.67, "least_unscreened_plasma_energy_over_polarisations_eV": 1.33, "polarisation_of_plasmon_and_onset": "in the direction in which the crystal conducts best", "lowest_plasmon_eV": 16.71, "interband_onset_eV": null, "reflectance_percent": {"450 nm": 9, "550 nm": 17, "633 nm": 23, "650 nm": 25}, "permittivity_at_633_nm": {"ε1": 0.45, "ε2": 3.4}, "dip_in_reflectance": {"wavelength_nm": 400, "reflectance_percent": 3}, "interband_ε2": {"0.5 eV": 18, "0.75 eV": 7.9, "1 eV": 5.5, "1.25 eV": 4.8, "1.5 eV": 4.7, "2 eV": 3.3, "3 eV": 0.66, "5 eV": 0.91}, "colour_CIELAB": {"L*": 48, "a*": 3, "b*": 19, "C*": 19}, "sunlight_absorbed_by_an_opaque_piece_percent": 74, "daylight_through_a_10_nm_film_percent": 77, "width_of_hyperbolic_range_eV": 0.0, "absorption_of_a_small_sphere_in_water_um2_per_um3": {"400 to 700 nm": 20, "700 to 1350 nm": 17}, "mean_interband_ε2_from_800_to_2500_nm": 7.2}, "ground_state": {"method": "r²SCAN+rVV10", "program": "dft", "energy_above_hull_meV_per_atom": 34, "magnetic_order": "none"}, "notes_on_the_results": {"notes": ["The free electrons' plasma energy is 1.67 eV (2.1 at 47° from a, 1.4 at 17° from c and 1.3 along b). The plasmon is given for light polarised in the direction in which the crystal conducts best. That polarisation's ε₁ first rises through zero at 1.91 eV, but with an ε₂ of 3.0 that is too damped to count as a plasmon. With such a loss a zero counts only if its width is under a fifth of its energy, and this one's width is more than that energy. The lowest zero that is sharp, or has little loss, is the plasmon at 16.71 eV.", "For light polarised in the direction in which the crystal conducts best, the ε₂ of the transitions between bands is already over 1 at 0.3 eV, the lowest energy that is looked at, so no onset is given. But it falls under 1 higher up. Counting only energies below 5 eV, it stays there longest from 2.88 eV, and that stretch ends at 4.98 eV. A clear window, in which it stays under 1 just above the plasmon, is looked for only where the plasmon lies under 5 eV.", "At 633 nm, by axis, ε is −0.22 + 3.2i nearly perpendicular to the ab plane, 0.73 + 4.8i at 4° from a and 0.83 + 2.3i along b. Depending on the polarisation, the reflectance runs from 15 to 29%, a contrast of 14 points.", "Between 0.5 and 5 eV, a small sphere of it in water absorbs with its most prominent peak at 1.90 eV, where its cross-section for each volume is 25 μm² per μm³ and ε is −0.19 + 3.1i for the polarisation that absorbs most. The sphere's plasmon needs ε₁ near −3.5 and a small ε₂.", "From 0.76 eV to 2.01 eV, ε₁ is negative for one polarisation and positive for another, and that is the widest of several such stretches. But to count as hyperbolic it has to be larger in size than ε₂ in both, and no such range is 0.05 eV wide. Within that stretch it comes nearest at 1.28 eV, where ε is −1.6 + 3.1i at 53° from c and 1.7 + 3.7i along b.", "The remaining notes are on the crystal's structure and ground state.", "By the formula's charges, there are holes on its Ag or its anions, which r²SCAN+rVV10 may spread too far. So the real crystal may have moments or a gap, as most other salts with such holes do in our calculations."]}, "run_times": {"this_property": ["r²SCAN+rVV10 single point with independent-particle optics (10 atoms, 240 k-points, 120-point k-mesh for the optics, 113 bands, k·p interpolation between the k-points): 51 s on 16 vCPUs (Intel Xeon)."]}}